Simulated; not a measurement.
{"formula": "Ba4OSe3", "space_group": "Pmm2", "property": "relaxed structure and formation energy", "method": {"name": "r²SCAN+rVV10", "program": "dft"}, "notes": ["A learned potential took the relaxation's first steps, and DFT finished it. No distortion of lower symmetry was looked for, except any that an order of spins or orbitals brings, so the crystal may be unstable against one.", "The hull is built from a list of measured and predicted phases of these elements, in the same method. Most of those were relaxed by a learned potential and then loosely by DFT, which in a few left the potential's cell as it was.", "A label such as Ba1 counts that element's sites, in the structure's order.", "The formation energy is relative to bcc Ba, O₂ molecules and trigonal Se.", "Our list of phases has no other structure of this formula, so none was compared.", "The gap in r²SCAN+rVV10 is typically 20 to 30% too narrow, by our tests."], "structure": {"cell": {"a": 4.442, "b": 9.029, "c": 6.563}, "sites": [["Ba", "1a", 0, 0, 0], ["Ba", "1b", 0, 0.5, 0.0693], ["Ba", "2h", 0.5, 0.2184, 0.5637], ["O", "1a", 0, 0, 0.6225], ["Se", "1b", 0, 0.5, 0.5705], ["Se", "2h", 0.5, 0.2449, 0.0714]], "relaxed_in": "r²SCAN+rVV10", "before_relaxation": {"source": "a calculated one from the Open Quantum Materials Database", "space_group": "Pm", "cell": {"a": 6.628, "b": 4.483, "c": 9.128, "beta": 90.24}, "sites": [["Ba", "1a", 0, 0, 0], ["Ba", "1a", 0.0686, 0, 0.501], ["Ba", "1b", 0.5046, 0.5, 0.7186], ["Ba", "1b", 0.5072, 0.5, 0.2779], ["O", "1a", 0.4477, 0, 0.5084], ["Se", "1a", 0.4984, 0, 0.004], ["Se", "1b", 0.9965, 0.5, 0.7452], ["Se", "1b", 0.9993, 0.5, 0.2551]]}}, "values": {"formation_energy_eV_per_atom": -2.384, "energy_above_hull_meV_per_atom": 119, "cohesive_energy_eV_per_atom": 4.87, "band_gap_eV": 2.22, "gap_is_direct": true, "least_direct_gap_eV": 2.22, "density_g_per_cm3": 5.06, "volume_Å3_per_atom": 32.9, "magnetic_order": "none", "dimensions_of_bonding": 3, "is_polar": true, "nearest_neighbours_Å": {"Ba–O": 2.48, "Ba–Se": 3.17}, "neighbours": {"Ba1": "1 O at 2.48 Å and 4 Se at 3.17 Å [BaOSe₄ square pyramid]", "Ba2": "6 Se (4 at 3.20, 1 at 3.27 and 1 at 3.29 Å) [BaSe₆ octahedron]", "Ba3": "2 O at 2.99 Å and 4 Se (1 at 3.24, 1 at 3.34 and 2 at 3.38 Å) [BaO₂Se₄ octahedron, angles 82 to 100°]", "O": "5 Ba (1 at 2.48 and 4 at 2.99 Å)", "Se1": "6 Ba (1 at 3.27, 1 at 3.29 and 4 at 3.38 Å)", "Se2": "6 Ba at 3.17 to 3.34 Å"}, "shortest_distances_of_other_pairs_Å": {"Ba–Ba": 3.94}, "lowest_mixture_of_other_formulas": [{"formula": "BaSe", "space_group": "Fm-3m", "share_of_atoms": 0.75, "formation_energy_eV_per_atom": -2.395, "structure_is_from": "the Materials Project"}, {"formula": "BaO", "space_group": "Fm-3m", "share_of_atoms": 0.25, "formation_energy_eV_per_atom": -2.831, "structure_is_from": "the Materials Project"}], "energy_above_that_mixture_meV_per_atom": 119}, "notes_on_the_results": {"notes": ["The crystal's relaxation began in space group Pm with 8 atoms in the primitive cell, and ended within 0.03 Å of the higher symmetry of space group Pmm2.", "Through its 1 O and 4 Se, Ba1 shares edges with 8 Ba, and corners with 8 Ba (Ba–Se–Ba 95 to 171°). Through its 6 Se, Ba2 shares edges with 12 Ba, and corners with 6 Ba (Ba–Se–Ba 171 to 180°). Through its 2 O and 4 Se, Ba3 shares edges with 10 Ba, and corners with 8 Ba (Ba–Se/O–Ba 95 to 178°).", "No moments survive from a start with parallel spins.", "The band gap is direct, at Γ."], "on_the_method": {"known_error": "On compounds with a large volume per atom in our tests, it missed measured formation enthalpies by 0.06 eV per atom and volumes by 1.7% on average. Its competing phases and elements may have used any of our builds. Put on one zero, their energies agreed within 0.13 meV per atom in nine of ten, but about one magnetic run in fifty ended in another state."}}, "run_times": {"relaxation_and_ground_state": ["The learned potential PET-MAD, first guess at the structure, which DFT may not use (8 atoms): 15 s on 4 vCPUs (AMD EPYC).", "r²SCAN+rVV10 single point (8 atoms, 36 k-points, spin-polarised): 13 s on 4 vCPUs (AMD EPYC).", "r²SCAN+rVV10 relaxation (8 atoms, 36 k-points, 7 steps): 22 s on 4 vCPUs (AMD EPYC).", "r²SCAN+rVV10 relaxation (8 atoms, 144 k-points, 4 steps): 17 s on 16 vCPUs (AMD EPYC).", "r²SCAN+rVV10 single point with band energies (8 atoms, 36 k-points, bands at 99 k-points): 9 s on 16 vCPUs (AMD EPYC).", "r²SCAN+rVV10 single point with band energies (8 atoms, 36 k-points, bands at 13 k-points): 11 s on 4 vCPUs (AMD EPYC).", "Together these used 11 vCPU-minutes."]}}